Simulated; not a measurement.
{"formula": "Ta2AlC", "space_group": "P6_3/mmc", "property": "the elastic constants, and the bulk, shear and Young's moduli", "method": {"name": "small strains, starting from the crystal as relaxed in vdW-DF-cx", "program": "VASP 6.6.1", "run_in": "vdW-DF-cx", "as_run": ["VASP strained the relaxed crystal, in vdW-DF-cx."], "in_general": "The cell is strained slightly along each independent direction, its atoms are relaxed, and the elastic constants are read from the stresses, in the ground state's own method and magnetic order. The moduli are Hill's means for a dense polycrystal at 0 K. They say how a perfect crystal gives at first, and nothing of when it yields or breaks. Our DFT code, VASP or ABINIT gives the forces and stresses, and our own scripts fit the constants to them. Outside our DFT code they also relax the atoms, and they correct VASP's stress for its cutoff."}, "notes": ["VASP strained the relaxed crystal, in vdW-DF-cx."], "values": {"bulk_modulus_in_GPa": 204, "shear_modulus_in_GPa": 128, "Young's_modulus_in_GPa": 318}, "structure": {"cell": {"a": 3.073, "c": 13.885}, "sites": [["Ta", "4f", "1/3", "2/3", 0.5902], ["Al", "2c", "1/3", "2/3", 0.25], ["C", "2a", 0, 0, 0]], "relaxed_in": "vdW-DF-cx", "starting_structure": "a calculated one from the Materials Project"}, "notes_on_the_results": {"notes": ["Elastic constants in GPa (atoms relaxed under strains of about 2%, x along a and y in the plane of a and b): C₁₁ = 353, C₁₂ = 122, C₁₃ = 135, C₃₃ = 339, C₄₄ = 159.", "A polycrystal, by Hill's mean: bulk modulus 204 GPa, shear modulus 128 GPa, Young's modulus 318 GPa, Poisson's ratio 0.24."]}, "run_times": {"this_calculation": ["The learned potential PET-OMat, finite-difference Hessian to precondition DFT's relaxation, 4 runs (8 atoms): 9 to 10 s each on 4 vCPUs (AMD EPYC), summing to 38 s.", "VASP, vdW-DF-cx relaxation in a fixed cell for the elastic constants, 4 runs (8 atoms, 2,420 k-points, 3 steps): 5.0 to 27 min each on 16 vCPUs, summing to 60 min.", "Together these used 16 vCPU-hours."]}}